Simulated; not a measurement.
{"material": "amorphous SiO₂/largely crystalline HfO₂ with an oxide layer of 75% Ce and 25% Ta", "family": "dipole layers between amorphous silica and largely crystalline hafnia", "design": {"dopant": "Ce", "codopant": "Ta", "share": 25}, "added_cations_1e14_per_cm2": {"Ce": 5.44, "Ta": 1.81}, "method": "Learned potentials made this structure. NEP89 quenched the two films, and PET-MAD relaxed them, and then, with every mass set to 25 u, melted the middle of the stack at 5000 K, held it at 3200 K for 4.5 ps, cooled it to 1400 K in 9 ps and then to 100 K, and relaxed it. r²SCAN at 500 eV (PAW, Γ point, dipole correction) then relaxed it for up to 12 steps, towards 0.12 eV/Å. Atoms tagged 0 stayed where the potentials put them, and those tagged 2 moved as one body. The undoped stacks' and crystalline oxides' values were calculated beforehand in the DFT code, with the same PAW files. A threshold shift is the vacuum step of a blank, which is the same stack with a layer of HfO₂, less this stack's.", "check_against_measurements": "This method missed its check: for six elements, differences between mean shifts were 0.32 V off, where 0.25 was allowed and predicting no change gives 0.44. That supports a large change's direction, and not its size. The other quantities are unchecked. No measured shift was compared for Ce.", "limits": "There is no silicon channel, gate metal or fixed charge, and the layer was put at the interface by hand. The potentials have no explicit long-range electrostatics. PET-MAD's energies favour large dipoles more than r²SCAN's do, so it probably exaggerates differences between layers. The slab's free faces can set its gap. The melt's height is fixed by an assumed volume for each oxide, which the added thickness mostly repeats.", "note": "This is one small glass. Its step scatters from glass to glass by 0.6 to 1.2 V, depending on the layer, so only the mean of many is a prediction. A state's shares are as the DFT code divides it among the atoms, and another division would give other shares.", "zero_of_the_shifts": "The blank only adds HfO₂ to HfO₂, which should shift nothing, yet its vacuum step lies 0.26 ± 0.05 V from that of the stack with no layer, for an unknown cause. So the zero of these shifts is unsure by about that much, and those from the blank were mostly more negative than the measured ones.", "threshold_shift_of_all_cells_V": {"mean": -0.373, "standard_error": 0.055, "cells": 120, "mean_from_the_stack_with_no_layer": -0.098}, "r2SCAN": {"vacuum_step_hafnia_less_silica_eV": -0.545, "slab_gap_eV": 1.25, "highest_filled_state_shares": {"O": 0.95, "Si": 0.0, "Hf": 0.04, "Ta": 0.0, "Ce": 0.0}, "lowest_empty_state_shares": {"O": 0.04, "Si": 0.0, "Hf": 0.0, "Ta": 0.0, "Ce": 0.96}, "threshold_shift_V": -1.005, "largest_force_left_eV_per_angstrom": 0.161, "dopants": {"Ce": {"effective_coordination_number": 4.64, "oxygen_bond_angstrom": 2.208, "share_of_its_oxygens_on_Si": 0.21, "share_of_its_oxygens_on_Hf": 0.71}, "Ta": {"effective_coordination_number": 5.14, "oxygen_bond_angstrom": 1.945, "share_of_its_oxygens_on_Si": 0.36, "share_of_its_oxygens_on_Hf": 0.36}}, "Si_O_Si_bridges": 41, "oxygens_on_one_Si": 14, "O_O_bonds": 0}, "structure_from_the_learned_potentials": {"cell_angstrom": [10.5, 10.5, 30.0], "elements": "O O Si O O O O O O O Si O O O Si Si O O Si Si O O Si Si O O Si O Si Si O Si Si Si Si Si O Si Si O Si O Si O O O O O Si O O O O O O Si O O O O O O O Si O O Si O O O O O Hf O O Hf O O O O O Hf Hf Hf O Hf O O O O Hf O O O Hf O O Hf Hf O O O O O O O Hf O O O Hf Hf Hf O O O O O O O O Hf O O O Hf Hf Hf O Hf O Hf O O Hf O O O O Hf Hf Hf O O O O O O O Ta O Ce Ce O Ce O O O O O O O Ce Ce Ce O O O Ta", "tags": "0101110100101101000010010111110001110000000001010000111101111101111110002112122122111122222122111122112112122111211221212211211212222112112212211111111111111111111111111", "positions_angstrom": [[8.918, 8.432, 8.614], [3.656, 10.34, 12.787], [9.775, 1.052, 7.381], [7.832, 10.056, 10.385], [7.211, 1.577, 15.998], [5.618, 0.666, 11.257], [4.837, 8.443, 8.212], [2.852, 4.238, 15.344], [6.283, 1.078, 8.828], [0.777, 1.049, 6.793], [5.905, 7.271, 11.347], [5.702, 6.305, 5.784], [1.055, 9.981, 10.417], [4.854, 6.736, 10.22], [7.134, 6.383, 6.656], [1.897, 8.011, 14.63], [3.78, 4.45, 5.529], [2.109, 9.531, 5.669], [1.842, 8.138, 6.51], [5.511, 2.351, 8.183], [1.526, 6.437, 14.456], [2.535, 3.349, 7.483], [4.111, 5.93, 6.18], [7.865, 3.778, 10.591], [6.579, 3.515, 7.96], [1.219, 8.714, 13.328], [0.611, 1.015, 10.158], [3.918, 4.839, 12.055], [4.06, 9.882, 14.328], [8.425, 8.574, 10.136], [4.159, 5.885, 7.804], [8.142, 3.76, 7.682], [2.794, 3.078, 9.052], [0.879, 2.232, 12.948], [2.381, 4.442, 11.639], [1.819, 5.402, 15.692], [8.94, 2.442, 7.081], [2.239, 0.499, 6.367], [9.228, 8.556, 7.024], [8.087, 7.658, 6.254], [5.133, 6.892, 8.647], [8.111, 5.044, 6.657], [3.501, 2.99, 6.218], [4.367, 2.756, 9.251], [4.866, 2.257, 6.708], [0.134, 1.652, 11.577], [2.849, 6.98, 5.861], [7.762, 2.166, 10.768], [3.508, 9.333, 8.542], [3.264, 0.193, 7.648], [6.653, 6.576, 8.199], [2.259, 8.384, 8.079], [7.288, 7.516, 10.592], [1.149, 5.492, 11.986], [1.118, 1.147, 14.09], [4.555, 9.994, 11.499], [0.204, 7.961, 6.567], [2.405, 4.334, 9.998], [8.827, 4.569, 11.618], [6.03, 6.204, 12.574], [5.349, 8.646, 11.946], [8.277, 4.726, 14.312], [8.663, 4.085, 9.193], [6.919, 0.872, 10.316], [3.658, 9.631, 10.155], [6.342, 4.31, 10.871], [5.507, 4.611, 12.27], [1.867, 1.84, 9.538], [9.266, 6.897, 13.476], [9.102, 10.183, 6.772], [2.8, 1.732, 5.436], [9.939, 0.973, 9.001], [10.468, 8.026, 24.137], [5.97, 5.304, 15.826], [10.313, 4.387, 19.054], [6.968, 2.778, 24.14], [1.718, 5.339, 20.927], [1.721, 4.071, 24.512], [3.468, 1.303, 22.75], [0.242, 6.701, 18.167], [10.466, 9.277, 22.554], [3.468, 2.777, 24.138], [6.828, 3.547, 15.281], [4.17, 4.623, 16.864], [5.951, 3.619, 13.432], [0.111, 9.911, 20.154], [8.718, 1.632, 24.564], [3.468, 6.554, 22.752], [6.969, 6.553, 22.752], [8.716, 9.321, 24.512], [8.718, 5.44, 23.039], [2.417, 1.286, 18.098], [10.469, 6.555, 22.748], [1.717, 1.63, 24.562], [5.348, 0.888, 16.368], [4.806, 2.719, 20.198], [5.074, 0.048, 20.906], [0.094, 6.303, 20.184], [3.468, 8.027, 24.139], [5.218, 1.631, 24.563], [2.721, 4.039, 18.261], [3.434, 0.35, 15.508], [10.468, 1.304, 22.751], [5.589, 10.096, 14.737], [3.499, 8.354, 14.499], [5.219, 6.881, 24.564], [7.788, 8.031, 20.959], [6.967, 9.276, 22.555], [10.467, 4.028, 22.557], [1.339, 7.957, 20.216], [6.757, 0.422, 19.713], [8.782, 1.571, 17.473], [6.969, 8.026, 24.139], [7.892, 10.282, 18.195], [0.165, 2.302, 16.971], [5.214, 4.071, 24.512], [8.715, 4.073, 24.514], [0.403, 4.874, 16.196], [6.968, 1.304, 22.752], [5.156, 5.509, 20.975], [8.72, 6.88, 24.564], [5.218, 0.19, 23.039], [9.338, 8.175, 19.74], [7.536, 2.2, 19.2], [3.468, 4.027, 22.554], [3.502, 4.388, 20.15], [1.083, 2.742, 18.802], [1.717, 0.191, 23.037], [5.228, 0.618, 18.327], [5.218, 5.441, 23.04], [5.217, 9.321, 24.512], [8.717, 0.192, 23.039], [6.968, 4.026, 22.556], [8.491, 10.21, 20.915], [3.523, 1.072, 19.827], [1.716, 9.321, 24.51], [10.189, 1.258, 19.266], [3.356, 6.613, 19.239], [3.468, 9.275, 22.555], [10.468, 2.777, 24.14], [1.998, 7.842, 18.115], [1.717, 5.441, 23.04], [1.717, 6.88, 24.564], [7.952, 5.574, 18.588], [1.382, 8.604, 16.049], [8.366, 3.61, 16.813], [9.606, 0.052, 16.308], [3.358, 9.205, 18.899], [0.027, 3.452, 13.604], [9.399, 5.099, 17.444], [2.286, 2.647, 20.394], [4.021, 8.07, 20.5], [7.384, 6.904, 14.774], [9.658, 8.164, 11.067], [1.247, 0.588, 16.192], [2.746, 6.328, 16.727], [5.022, 2.856, 16.194], [7.46, 8.547, 15.879], [8.919, 6.601, 16.315], [1.864, 0.107, 20.885], [8.66, 6.046, 21.012], [6.302, 8.397, 19.872], [6.751, 4.232, 19.891], [9.139, 8.635, 17.286], [1.158, 8.126, 11.375], [5.232, 4.679, 18.577], [0.615, 9.468, 18.234], [2.192, 2.988, 12.324], [9.755, 5.129, 13.118]]}, "structure_after_r2SCAN": {"cell_angstrom": [10.5, 10.5, 30.0], "elements": "O O Si O O O O O O O Si O O O Si Si O O Si Si O O Si Si O O Si O Si Si O Si Si Si Si Si O Si Si O Si O Si O O O O O Si O O O O O O Si O O O O O O O Si O O Si O O O O O Hf O O Hf O O O O O Hf Hf Hf O Hf O O O O Hf O O O Hf O O Hf Hf O O O O O O O Hf O O O Hf Hf Hf O O O O O O O O Hf O O O Hf Hf Hf O Hf O Hf O O Hf O O O O Hf Hf Hf O O O O O O O Ta O Ce Ce O Ce O O O O O O O Ce Ce Ce O O O Ta", "tags": "0101110100101101000010010111110001110000000001010000111101111101111110002112122122111122222122111122112112122111211221212211211212222112112212211111111111111111111111111", "positions_angstrom": [[8.918, 8.432, 8.614], [3.773, 10.711, 12.749], [9.775, 1.052, 7.381], [7.892, 10.174, 10.325], [7.459, 1.956, 15.971], [5.701, 0.741, 11.261], [4.837, 8.443, 8.212], [3.132, 4.555, 15.17], [6.283, 1.078, 8.828], [0.777, 1.049, 6.793], [5.802, 7.39, 11.324], [5.702, 6.305, 5.784], [1.051, 9.828, 10.392], [4.794, 6.75, 10.218], [7.134, 6.383, 6.656], [2.336, 8.442, 14.522], [3.78, 4.45, 5.529], [2.109, 9.531, 5.669], [1.842, 8.138, 6.51], [5.511, 2.351, 8.183], [2.174, 6.879, 14.123], [2.535, 3.349, 7.483], [4.111, 5.93, 6.18], [7.955, 3.843, 10.63], [6.579, 3.515, 7.96], [1.565, 9.16, 13.288], [0.663, 0.88, 10.127], [4.028, 4.793, 12.053], [4.345, 10.388, 14.25], [8.351, 8.668, 10.089], [4.159, 5.885, 7.804], [8.142, 3.76, 7.682], [2.794, 3.078, 9.052], [0.972, 2.146, 12.888], [2.509, 4.374, 11.649], [2.121, 5.776, 15.34], [8.94, 2.442, 7.081], [2.239, 0.499, 6.367], [9.228, 8.556, 7.024], [8.087, 7.658, 6.254], [5.133, 6.892, 8.647], [8.111, 5.044, 6.657], [3.501, 2.99, 6.218], [4.367, 2.756, 9.251], [4.866, 2.257, 6.708], [0.223, 1.495, 11.58], [2.849, 6.98, 5.861], [7.808, 2.239, 10.795], [3.508, 9.333, 8.542], [3.264, 0.193, 7.648], [6.653, 6.576, 8.199], [2.259, 8.384, 8.079], [7.136, 7.692, 10.507], [1.29, 5.387, 12.099], [1.324, 1.186, 14.11], [4.549, 10.15, 11.453], [0.204, 7.961, 6.567], [2.43, 4.329, 10.011], [8.965, 4.61, 11.638], [6.043, 6.342, 12.553], [5.206, 8.736, 11.949], [8.428, 5.07, 14.268], [8.663, 4.085, 9.193], [6.964, 0.964, 10.304], [3.708, 9.786, 10.102], [6.452, 4.428, 10.876], [5.626, 4.722, 12.269], [1.877, 1.813, 9.531], [9.896, 6.981, 13.261], [9.102, 10.183, 6.772], [2.8, 1.732, 5.436], [9.939, 0.973, 9.001], [10.809, 8.405, 23.978], [6.2, 5.701, 15.71], [10.624, 4.75, 18.875], [7.308, 3.157, 23.981], [2.042, 5.733, 20.762], [2.062, 4.45, 24.353], [3.809, 1.682, 22.591], [0.561, 6.999, 17.962], [10.807, 9.656, 22.395], [3.809, 3.155, 23.979], [7.038, 3.889, 15.262], [4.372, 5.015, 16.765], [6.16, 3.792, 13.446], [0.46, 10.232, 20.018], [9.059, 2.011, 24.405], [3.809, 6.932, 22.593], [7.31, 6.932, 22.593], [9.057, 9.7, 24.353], [9.059, 5.819, 22.88], [2.746, 1.671, 18.054], [10.81, 6.934, 22.589], [2.058, 2.009, 24.403], [5.594, 1.29, 16.329], [5.152, 3.147, 20.082], [5.409, 0.411, 20.772], [0.397, 6.643, 20.011], [3.809, 8.406, 23.98], [5.558, 2.009, 24.404], [3.005, 4.397, 18.158], [3.711, 0.794, 15.471], [10.808, 1.683, 22.592], [5.877, 10.667, 14.583], [3.912, 8.834, 14.523], [5.559, 7.259, 24.405], [8.123, 8.398, 20.832], [7.308, 9.655, 22.396], [10.808, 4.406, 22.398], [1.652, 8.303, 20.012], [7.103, 0.792, 19.617], [9.076, 1.964, 17.361], [7.31, 8.404, 23.98], [8.159, 10.628, 18.071], [0.472, 2.746, 16.894], [5.554, 4.45, 24.354], [9.055, 4.452, 24.355], [0.577, 5.357, 15.582], [7.309, 1.682, 22.593], [5.497, 5.93, 20.809], [9.061, 7.259, 24.405], [5.559, 0.569, 22.88], [9.664, 8.509, 19.579], [7.874, 2.572, 19.088], [3.808, 4.406, 22.395], [3.825, 4.8, 20.031], [1.375, 3.089, 18.759], [2.057, 0.57, 22.878], [5.533, 1.009, 18.283], [5.558, 5.82, 22.881], [5.558, 9.7, 24.353], [9.057, 0.571, 22.88], [7.308, 4.404, 22.397], [8.843, 10.555, 20.757], [3.875, 1.502, 19.772], [2.057, 9.7, 24.351], [10.511, 1.574, 19.126], [3.675, 6.935, 19.036], [3.809, 9.654, 22.396], [10.809, 3.156, 23.981], [2.304, 8.156, 17.929], [2.058, 5.82, 22.881], [2.057, 7.259, 24.405], [8.348, 5.986, 18.332], [1.713, 8.917, 15.937], [8.681, 3.978, 16.676], [9.874, 0.425, 16.234], [3.689, 9.504, 18.675], [0.025, 3.314, 13.515], [9.769, 5.47, 17.228], [2.614, 3.05, 20.32], [4.337, 8.442, 20.314], [7.618, 7.219, 14.658], [9.473, 8.28, 11.137], [1.549, 0.912, 16.228], [2.937, 6.626, 16.531], [5.256, 3.241, 16.193], [7.671, 8.884, 15.67], [9.198, 7.007, 16.132], [2.212, 0.455, 20.719], [8.97, 6.38, 20.83], [6.65, 8.763, 19.743], [7.088, 4.647, 19.728], [9.384, 9.013, 17.162], [0.88, 8.04, 11.728], [5.558, 5.069, 18.418], [0.91, 9.8, 18.067], [2.281, 2.916, 12.289], [9.976, 5.091, 13.141]]}, "run_times": ["melt and quench of 2 cells with the learned potential PET-MAD, 64 runs (169 atoms): 2,068 to 5,326 s each on 4 vCPUs (AMD EPYC, Intel Xeon).", "r²SCAN relaxation, 127 runs (169 atoms): 461 to 5,617 s each on 16 vCPUs (AMD EPYC, Intel Xeon).", "HSE06 single point, 4 runs (169 atoms): 771 to 1,297 s each on 16 vCPUs (AMD EPYC, Intel Xeon)."]}